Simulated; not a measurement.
{"step": "Ru(cod)(CO)* → Ru(CO)* + cod*", "abbreviations": {"cod": "1,5-cyclooctadiene, C8H12"}, "face": "Ru(0001)", "about": "Part of a network of reactions for the thermal atomic layer deposition of Ru on itself. The slab was cut from the crystal at rev-vdW-DF2's lattice (a = 2.711, c = 4.276 Å), and is 6.4 Å thick, with its lowest 50% of atoms held. In rev-vdW-DF2's tests of this slab with Cl, CO and an adatom, a finer k-mesh than the energies' moved an energy of adsorption by up to 0.01 eV (0.5%), a wider cell (where the site was the same) by 0.01 eV (0.6%), and more held layers by 0.07 eV (3.3%), where the percentages are of those energies' mean size.", "method": "Plane-wave PAW DFT in our DFT code. rev-vdW-DF2 made the structures and vibrations, from starts that learned potentials proposed, and r²SCAN+rVV10, optB88-vdW and RPBE are single points on those structures. optB88-vdW is close kin to rev-vdW-DF2, so their agreement shows little, and RPBE has no dispersion, so it binds large fragments too weakly. A star marks what is adsorbed. Each fragment is alone in its cell on a clean face, where a film that grows is crowded and rough. Energies are electronic, with no zero-point energy unless they say so. The slab is Ru100, with its lowest 50 atoms held, in a cell of 1.59 nm² by 25 Å, with a dipole correction. Its k-mesh is 2×2 shifted for structures and 3×3 shifted for energies, which are extrapolated from a Gaussian smearing of 0.2 eV. Each energy had a search for lower electronic states. rev-vdW-DF2's also tested for a magnet, and the other methods have spin only where it found one. Wavenumbers are with the slab held still, so by the reduced mass the stretch of a bond to one of its atoms is too low, by up to about half where that atom is much the lighter. Reactants and products are each at their lowest found, and apart, from runs that aren't among those timed here. Atoms count as bonded within 1.22 times the sum of their covalent radii plus 0.1 Å, and hollows of different stacking aren't told apart.", "search": "The learned potential PET-MAD began 32 scans, and refined the lowest, which it also tried at 24 other places. Another learned potential climbed from 32 copies of the lowest tops. DFT tried 2 of the lowest paths, and a lower one may exist. Moves between sites and conformers are taken to be faster than the step. One calculator jumped between all these structures, which is the likely cause of any warning on its trajectory's energy.", "known_errors": ["Against 15 barriers of small molecules on Ru, Rh, Ir and NiAl, derived from measurements (three are those of functionals that match molecular beams, one of them RPBE), the mean absolute error was 0.41 eV (46% of the mean size) in rev-vdW-DF2, 0.50 (55%) in r²SCAN+rVV10, 0.35 (39%) in optB88-vdW and 0.16 (18%) in RPBE. On average rev-vdW-DF2 put the 7 from the gas 0.56 eV (77%) too low, the 5 splittings on the surface 0.29 eV (31%) too low and the 3 recombinations 0.28 eV (22%) too high. In rev-vdW-DF2, 29 differences between them of over 0.2 eV (0.87 on average) were 58% off, and 86% had the right sign. So rev-vdW-DF2 missed our pass mark (0.2 eV and 25%, with differences under 50% off and 85% right in sign). RPBE met it. Trends between faces are barely tested. No measured case had a halogen, a precursor or a large ligand, or was on Mo or a silicide.", "In all 26 whole reactions that were checked against tabulated enthalpies (of metal halides, carbonyls and RuO₄), all four methods put the way from the gaseous precursor to the film too far uphill, by a mean 1.6 to 1.9 eV a molecule (47% to 57% of the mean size). Their spread doesn't show this error, and how it's shared among the steps is unknown.", "A random 162 steps were searched again on PET-MAD alone, about three times as hard and from another seed. In rev-vdW-DF2 its top was over 0.1 eV lower (about 14% of a typical barrier) in 24, and that much higher in 11. Only 10 of the lower ones were converged saddles that lead to the products, and those were at most 0.5 eV lower.", "As a test of the program alone, VASP made r²SCAN+rVV10 single points on the same structures for 1099 steps of smaller fragments without spin. Its barriers differed from our DFT code's by a mean 0.004 eV (0.6% of their mean size), and by at most 0.03."], "outcome": "The top is a saddle that was converged on DFT's forces, with a negative curvature along its mode. DFT relaxations from its two sides gave the structures before and after it. Those could stop at 0.05 eV/Å, so either may be a shelf and no true minimum. It's the highest point of a path of several stages, not all of which DFT followed.", "top_above_the_reactants_eV": {"rev-vdW-DF2": 1.24, "r²SCAN+rVV10": 1.1, "optB88-vdW": 1.37, "RPBE": 2.04, "range": "0.94 eV, 65% of their mean size (0.27 eV without RPBE)"}, "reaction_energy_eV": {"rev-vdW-DF2": 0.23, "r²SCAN+rVV10": 0.05, "optB88-vdW": 0.48, "RPBE": 1.0, "range": "0.95 eV, 216% of their mean size (0.43 eV without RPBE)", "signs": "agree"}, "rates": {"about": "By transition-state theory, at kT/h over the highest in free energy of the top and the two sides, with no tunnelling, diffusion or count of equivalent paths. Where two fragments meet, a constant is per site, and is to be multiplied by both coverages. The adsorbate's atoms vibrate harmonically on a rigid slab, with imaginary modes and those under 50 cm⁻¹ raised to that, which understates the entropy of what is loosely bound.", "°C": [200, 300, 400], "forward": {"rev-vdW-DF2_zero_point_change_to_the_top_eV": -0.16, "rev-vdW-DF2_prefactor_over_the_top_at_300_°C_per_s": "5.2e+12", "log10_rate_constant_per_s": {"rev-vdW-DF2": [1.2, 3.3, 4.7], "r²SCAN+rVV10": [2.7, 4.5, 5.7], "optB88-vdW": [-0.2, 2.1, 3.7], "RPBE": [-7.3, -3.8, -1.3], "range": [10.0, 8.3, 7.0], "range_without_RPBE": [2.9, 2.4, 2.0]}}, "backward": {"rev-vdW-DF2_zero_point_change_to_the_top_eV": 0.01, "rev-vdW-DF2_prefactor_over_the_top_at_300_°C_per_s": "2.0e+13", "log10_rate_constant_per_s": {"rev-vdW-DF2": [2.3, 4.3, 5.7], "r²SCAN+rVV10": [1.9, 3.9, 5.4], "optB88-vdW": [3.6, 5.3, 6.6], "RPBE": [2.0, 4.0, 5.4], "range": [1.7, 1.4, 1.2], "range_without_RPBE": [1.7, 1.4, 1.2]}}}, "in_rev-vdW-DF2": {"apart": {"Ru(cod)(CO)*": "Ru to 3 Ru; C to 3 Ru; O to 1 Ru", "Ru(CO)*": "Ru to 3 Ru; C to 1 Ru", "cod*": "C to 2 Ru (×4); H to 1 Ru (×4)"}, "along_the_path": {"before": {"eV_against_the_top_on_the_structures_mesh": -0.64, "parting_Ru1–C2_Å": 2.07, "bonded": "Ru to 4 Ru; C to 1 Ru (×4); H to 1 Ru (×2); C to 2 Ru"}, "top": {"eV_against_the_top_on_the_structures_mesh": 0.0, "parting_Ru1–C2_Å": 2.93, "bonded": "Ru to 3 Ru; C to 1 Ru (×4); H to 1 Ru (×2); C to 2 Ru"}, "after": {"eV_against_the_top_on_the_structures_mesh": -0.06, "parting_Ru1–C2_Å": 3.26, "bonded": "Ru to 3 Ru; C to 1 Ru (×3); C to 2 Ru (×2); H to 1 Ru"}}, "at_the_top": {"bonds_to_the_slab_Å": {"Ru1–Ru(s)": [2.45, 2.48, 2.49], "C2–Ru(s)": [2.18], "C4–Ru(s)": [2.25], "C9–Ru(s)": [2.47], "H11–Ru(s)": [1.9], "C12–Ru(s)": [2.27, 2.47], "H13–Ru(s)": [2.01], "C14–Ru(s)": [2.18]}, "own_bonds_Å": {"C2–C4": 1.45, "C4–C6": 1.52, "C6–C9": 1.52, "C9–H11": 1.17, "C9–C12": 1.51, "C12–H13": 1.14, "C12–C14": 1.44, "C14–C16": 1.52, "C2–C19": 1.52, "C16–C19": 1.56, "Ru1–H21": 2.01, "Ru1–C22": 1.89, "C22–O23": 1.16}, "bader_charge_e": -0.52, "bader_charges_e": {"Ru1": 0.19, "C2": -0.13, "C4": -0.19, "C6": 0.06, "C9": -0.04, "C12": -0.2, "C14": -0.1, "C16": 0.05, "C19": 0.01, "C22": 0.84, "O23": -1.11}, "work_function_eV": {"clean": 5.29, "with_it": 4.41}, "d_band_centre_of_the_bonded_atoms_when_clean_eV": -1.46, "largest_move_of_a_slab_atom_Å": 0.21, "wavenumbers_cm-1": "44i 11 64 68 80 105 123 126 166 208 220 255 290 317 344 351 354 377 423 455 461 537 617 660 696 761 784 788 812 841 868 937 957 991 1009 1026 1082 1122 1135 1149 1166 1183 1209 1241 1258 1266 1280 1297 1325 1328 1347 1386 1412 1425 1467 1526 1919 2087 2451 2548 2645 2855 2887 2891 2910 2947 2948 2953 2957", "structure_Å": "Ru1 0.00 0.00 1.82; C2 -0.45 -2.85 2.33; H3 -1.46 -2.42 2.44; C4 -0.43 -4.27 2.08; H5 -1.47 -4.70 2.04; C6 0.48 -5.13 2.95; H7 -0.05 -6.08 3.14; H8 0.60 -4.65 3.93; C9 1.84 -5.52 2.39; H10 2.37 -6.16 3.13; H11 1.66 -6.39 1.63; C12 2.84 -4.49 1.91; H13 3.89 -4.96 1.95; C14 2.90 -3.11 2.30; H15 3.93 -2.75 2.42; C16 2.05 -2.41 3.35; H17 2.32 -2.88 4.31; H18 2.46 -1.39 3.41; C19 0.50 -2.24 3.34; H20 0.13 -2.58 4.34; H21 0.29 -1.13 3.45; C22 0.09 1.52 2.93; O23 0.15 2.47 3.60; Ru(s) -0.01 1.73 0.04; Ru(s) 1.48 -0.77 0.03; Ru(s) -1.51 -0.80 0.02; Ru(s) -0.03 -3.10 0.21; Ru(s) 1.35 -5.51 -0.03; Ru(s) 4.09 -5.45 0.01; Ru(s) 2.70 -3.10 0.13"}}, "notes": ["Whatever has over nine atoms other than H is in a wider cell than the rest. Each energy is taken against its own cell's clean slab."], "run_times": ["a search for a fragment's poses with the learned potential PET-MAD (123 atoms): 1,170 s on 16 vCPUs (AMD EPYC).", "a search for a step's saddles with the learned potential PET-MAD (123 atoms): 3,449 s on 16 vCPUs (Intel Xeon).", "rev-vdW-DF2 search for a saddle and its ends in our DFT code, with the learned potential PET-MAD choosing the steps (123 atoms): 2,854 s on 16 vCPUs (Intel Xeon).", "rev-vdW-DF2 relaxation of a slab in our DFT code (100 atoms): 82 s on 16 vCPUs (AMD EPYC).", "rev-vdW-DF2 single point on a slab in our DFT code, with a search for lower electronic states, 3 runs (100 to 123 atoms): 47 to 1,410 s each on 16 vCPUs (AMD EPYC, Intel Xeon).", "r²SCAN+rVV10 single point on a slab in our DFT code, with a search for lower electronic states, 2 runs (100 to 123 atoms): 266 to 1,665 s each on 16 vCPUs (AMD EPYC, Intel Xeon).", "optB88-vdW single point on a slab in our DFT code, with a search for lower electronic states, 2 runs (100 to 123 atoms): 78 to 218 s each on 16 vCPUs (AMD EPYC, Intel Xeon).", "RPBE single point on a slab in our DFT code, with a search for lower electronic states, 2 runs (100 to 123 atoms): 54 to 396 s each on 16 vCPUs (AMD EPYC, Intel Xeon).", "searches for saddles and their ends with a learned potential, and not DFT (123 atoms): 40 s on one shared H100.", "rev-vdW-DF2 force constants of an adsorbate by finite differences in our DFT code, 4 runs (123 atoms): 1,174 to 4,167 s each on 16 vCPUs (AMD EPYC, Intel Xeon)."]}